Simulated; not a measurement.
{"formula": "C12H20BPSi", "space_group": "P2_1", "property": "refractive index and optical absorption", "method": {"name": "r²SCAN+rVV10 by independent particles, moved to HSE06's gap, without excitons, local fields, phonons or spin–orbit coupling", "program": "dft", "known_error": "In our tests on three crystals of molecules or rare-gas atoms the refractive index was 6 to 9% too high, partly because their relaxed cells are denser than the measured ones."}, "notes": ["Local fields, which are strong in a molecule or a molecular ion, would lower the index most along its bonds, and can halve the birefringence.", "The onsets rest on HSE06's gap, which is too narrow in such crystals, and leave out excitons, which lower a real edge and so take back much of that error, or reverse it. In our two tests, that gap lay 0.3 and 0.4 eV above the measured edge of absorption.", "Coordinates of k are in the reciprocal axes of the conventional cell.", "The remaining notes are on the crystal's structure and ground state.", "In a crystal of molecules, the gap in r²SCAN+rVV10 was typically 35 to 45% narrower than by G₀W₀ in our tests."], "values": {"refractive_index_at_long_wavelengths": 1.73, "electronic_permittivity": 2.99, "refractive_index_at_589_nm": 1.76, "refractive_index_at_589_nm_by_polarisation": {"along b": 1.67, "perpendicular to the bc plane": 1.76, "along c": 1.85}, "birefringence_at_long_wavelengths": 0.167, "birefringence_at_589_nm": 0.187, "abbe_number": 34, "onset_of_direct_absorption_at_1_per_μm_eV": 5.19, "onset_above_band_gap_eV": 0.0, "onset_of_direct_absorption_at_10_per_μm_eV": 5.41, "direct_absorption_at_589_nm_per_μm": 0, "efficiency_of_an_ideal_solar_cell_0.5_μm_thick_by_direct_absorption_percent": 0.0}, "structure": {"cell": {"a": 6.239, "b": 7.395, "c": 13.679, "beta": 97.56}, "sites": [["Si", "2a", 0.2116, 0.0017, 0.2065], ["B", "2a", 0.1797, 0.968, 0.5658], ["C", "2a", 0.0584, 0.9464, 0.0023], ["C", "2a", 0.0692, 0.4566, 0.6502], ["C", "2a", 0.0696, 0.5189, 0.7584], ["C", "2a", 0.0741, 0.9528, 0.9019], ["C", "2a", 0.2259, 0.0124, 0.0715], ["C", "2a", 0.2582, 0.0231, 0.8684], ["C", "2a", 0.3029, 0.1961, 0.3837], ["C", "2a", 0.3235, 0.787, 0.268], ["C", "2a", 0.3573, 0.8106, 0.3815], ["C", "2a", 0.3704, 0.1847, 0.2787], ["C", "2a", 0.4094, 0.0841, 0.0364], ["C", "2a", 0.4265, 0.0884, 0.9361], ["P", "2a", 0.1909, 0.9865, 0.4271], ["H", "2a", 0.0578, 0.4018, 0.1503], ["H", "2a", 0.0243, 0.054, 0.5842], ["H", "2a", 0.0862, 0.3891, 0.9735], ["H", "2a", 0.1056, 0.3123, 0.6464], ["H", "2a", 0.1223, 0.6601, 0.766], ["H", "2a", 0.1582, 0.8076, 0.5798], ["H", "2a", 0.1869, 0.4391, 0.807], ["H", "2a", 0.1899, 0.5292, 0.6143], ["H", "2a", 0.1793, 0.2996, 0.3875], ["H", "2a", 0.2101, 0.676, 0.2474], ["H", "2a", 0.27, 0.0256, 0.7898], ["H", "2a", 0.3239, 0.6849, 0.4187], ["H", "2a", 0.3493, 0.0239, 0.6083], ["H", "2a", 0.3527, 0.3177, 0.2436], ["H", "2a", 0.441, 0.2336, 0.4373], ["H", "2a", 0.477, 0.7482, 0.2437], ["H", "2a", 0.4285, 0.6433, 0.0885], ["H", "2a", 0.4585, 0.6383, 0.9122], ["H", "2a", 0.4572, 0.6531, 0.7158], ["H", "2a", 0.5254, 0.8455, 0.4073]], "relaxed_in": "r²SCAN+rVV10", "starting_structure": "a measured one from the Crystallography Open Database"}, "ground_state": {"method": "r²SCAN+rVV10", "program": "dft", "energy_above_hull_meV_per_atom": 135, "magnetic_order": "none"}, "notes_on_the_results": {"notes": ["Every transition is moved up by 0.84 eV, which makes the least direct gap 5.19 eV, as in HSE06. That is also its band gap.", "The transition across r²SCAN+rVV10's least direct gap, at the zone-boundary point k = (0, 0, 0.5), is weak: its Kane energy 2|p|²/m is 0.83 eV, as a mean over polarisations. The first transition at that point whose mean Kane energy is 1 eV or more lies 0.48 eV higher.", "Some polarisation reaches 1 per μm at 5.19 eV, and at 5.41 eV all of them do, a spread of 0.22 eV. The first polarisation lies at 38° from a and the last along b, 90° apart.", "Up to 12 eV, the mean ε₂, smoothed by 0.1 eV, has peaks of 3.6 at 5.9 eV, 2.5 at 8.8 eV and 4.3 at 11.1 eV.", "The remaining notes are on the crystal's structure and ground state.", "Its volume ends 5% smaller than in the measured structure from which it began. The calculation leaves out thermal and zero-point expansion."]}, "run_times": {"this_property": ["HSE06 single point with band energies (70 atoms, 12 k-points, bands at 6 k-points): 35 s on 16 vCPUs (AMD EPYC).", "r²SCAN+rVV10 single point with independent-particle optics (70 atoms, 30 k-points, 239 bands, k·p interpolation between the k-points): 59 s on 16 vCPUs (AMD EPYC).", "r²SCAN+rVV10 single point with independent-particle optics (70 atoms, 30 k-points, 1 k-point for the optics, 102 empty bands): 41 s on 16 vCPUs (AMD EPYC).", "Together these used 36 vCPU-minutes."]}}